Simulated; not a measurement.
{"formula": "Ba4Bi2O", "space_group": "I4mm", "property": "spin–orbit splittings at the band edges", "method": {"name": "r²SCAN with spin–orbit coupling", "program": "dft", "known_error": "In our tests on 11 semiconductors with no atom heavier than tellurium, r²SCAN's split-off energies were typically 5% under the measured ones (in Carrier and Wei, arXiv:cond-mat/0403409), while its gaps are usually too narrow, and its spin splittings have had only one test against measurement (Sakano et al., arXiv:1205.3005)."}, "notes": ["The bands, and so the gap, were made self-consistent with spin–orbit coupling, with no atom moved.", "Coordinates of k are in the reciprocal axes of the conventional cell.", "The remaining notes are on the crystal's structure and ground state.", "The ground state's two gaps alone don't show whether spin–orbit coupling has inverted the bands.", "Without spin–orbit coupling, the gap in r²SCAN+rVV10 of a compound of Pb, Bi or Po can be far wider than the real one, as it is in PbTe and Bi₂Te₃.", "With spin–orbit coupling a gap in r²SCAN+rVV10 is usually too narrow, unless the bands are inverted, so it needn't be nearer the real one than the gap without."], "caution": "Some of these results are doubtful; see the notes after them.", "structure": {"cell": {"a": 5.26, "c": 18.766}, "sites": [["Ba", "2a", 0, 0, 0], ["Ba", "2a", 0, 0, 0.3436], ["Ba", "4b", 0, 0.5, 0.1632], ["Bi", "2a", 0, 0, 0.5276], ["Bi", "2a", 0, 0, 0.8024], ["O", "2a", 0, 0, 0.144]], "relaxed_in": "r²SCAN+rVV10", "starting_structure": "a calculated one from the Materials Project"}, "values": {"r²SCAN_gap_without_the_coupling_eV": 0.89, "r²SCAN_gap_with_the_coupling_eV": 0.37, "valence_top_at": "zone-boundary point k = (0, 0, 1)", "conduction_bottom_at": "zone-boundary point k = (0, 0, 1)", "valence_spin_splitting_meV": 0, "valence_spin_splitting_coefficient_α_eV_Å": "under 0.05", "conduction_spin_splitting_meV": 0, "conduction_spin_splitting_coefficient_α_eV_Å": "under 0.05"}, "ground_state": {"method": "r²SCAN+rVV10", "program": "dft", "energy_above_hull_meV_per_atom": 0, "magnetic_order": "none"}, "notes_on_the_results": {"notes": ["In so narrow a gap the coupling may have inverted the bands, which this calculation doesn't check.", "Without the coupling, neither edge is a threefold level that lies clear of the other bands, so no split-off energy is given.", "Spins at the valence edge: the band's two branches lie within 1 meV of each other. Near the zone-boundary point k = (0, 0, 1) they have no splitting that is linear in k, or one with a coefficient under 0.05 eV Å.", "Spins at the conduction edge: the band's two branches lie within 1 meV of each other. Near the zone-boundary point k = (0, 0, 1) they have no splitting that is linear in k, or one with a coefficient under 0.05 eV Å."]}, "run_times": {"this_property": ["r²SCAN single point, 2 runs (7 atoms): 3 s (36 k-points) and 9 s (147 k-points) on 4 vCPUs (AMD EPYC).", "r²SCAN single point with band energies, 2 runs (7 atoms, 100 k-points): 7 s (bands at 3 k-points) and 22 s (bands at 59 k-points) on 4 vCPUs (AMD EPYC).", "r²SCAN+SOC single point with band energies (7 atoms, 75 k-points, with a search for the band edges): 36 s on 16 vCPUs (AMD EPYC).", "Together these used 12 vCPU-minutes."]}}